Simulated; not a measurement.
{"formula": "DyCuS2", "space_group": "Pnma", "property": "refractive index and optical absorption", "method": {"name": "r²SCAN by independent particles, moved to HSE06's gap, without excitons, local fields, phonons or spin–orbit coupling", "program": "our DFT code"}, "notes": ["The 4f electrons of Dy are held in the core, so every transition from or to them is missing, and the real crystal can absorb light below these onsets.", "The onsets share the error of HSE06's gap. In our tests on 80 compounds of Cu or Ag, HSE06 missed the measured gap by 0.35 eV on average, and was usually too narrow.", "The remaining notes are on the crystal's structure and ground state.", "Dy is calculated as trivalent, with its 4f electrons held in the core, so their moment and levels are left out. Its PAW file is pslibrary's, regenerated with an added f projector that was set by agreement with VASP.", "r²SCAN puts Cu's and Ag's filled d levels too high, so such a compound's gap is typically 0.6 to 1.1 eV too narrow, and can close."], "structure": {"cell": {"a": 13.418, "b": 3.94, "c": 6.237}, "sites": [["Dy", "4c", 0.1341, 0.25, 0.0013], ["Cu", "4c", 0.4567, 0.25, 0.1241], ["S", "4c", 0.2973, 0.25, 0.2564], ["S", "4c", 0.4608, 0.25, 0.7466]], "relaxed_in": "r²SCAN", "starting_structure": "a calculated one from the Materials Project"}, "values": {"refractive_index_at_long_wavelengths": 2.59, "electronic_permittivity": 6.72, "refractive_index_at_589_nm": 2.8, "refractive_index_at_589_nm_by_polarisation": {"along a": 2.68, "along b": 2.86, "along c": 2.87}, "birefringence_at_long_wavelengths": 0.121, "birefringence_at_589_nm": 0.187, "abbe_number": null, "onset_of_direct_absorption_at_1_per_μm_eV": 2.9, "onset_above_band_gap_eV": 0.31, "onset_of_direct_absorption_at_10_per_μm_eV": 3.26, "direct_absorption_at_589_nm_per_μm": 0, "efficiency_of_an_ideal_solar_cell_0.5_μm_thick_by_direct_absorption_percent": 5.3}, "ground_state": {"method": "r²SCAN", "program": "our DFT code", "energy_above_hull_meV_per_atom": 0, "magnetic_order_without_4f_moments": "none"}, "notes_on_the_results": {"notes": ["Every transition is moved up by 0.74 eV, which makes the least direct gap 2.67 eV, as in HSE06. The band gap in HSE06 is 2.59 eV, and without phonons nothing is absorbed between the two.", "The transition across r²SCAN's least direct gap, at Γ, is forbidden or nearly so: its Kane energy 2|p|²/m is under 0.01 eV. The first transition at that point whose mean Kane energy is 1 eV or more lies 0.66 eV higher.", "Some polarisation reaches 1 per μm at 2.86 eV, and at 2.98 eV all of them do, a spread of 0.12 eV. By axis, it is first reached at 2.98 eV along a, 2.86 eV along b and 2.92 eV along c.", "Up to 10 eV, the mean ε₂, smoothed, has peaks of 8.6 at 3.8 eV and 7.4 at 7.3 eV.", "The mean index rises by 0.2137 from 656 to 486 nm, for an Abbe number of 8.5, which doesn't count, since the crystal absorbs at or near those wavelengths.", "Sunlight (AM1.5G) offers 5.1 mA/cm² above the band gap of 2.59 eV, of which a film 500 nm thick on a mirror, with no reflection at its front, absorbs 2.5 by direct transitions. With only the radiative loss of a perfect absorber with that gap, a film's efficiency would be 5.3%.", "The remaining notes are on the crystal's structure and ground state.", "The crystal's relaxation began in space group P2_12_12_1 with 16 atoms in the primitive cell, and ended within 0.03 Å of the higher symmetry of space group Pnma."], "on_the_method": {"known_error": "We have no test with 4f electrons held in the core, and in our tests on 54 other crystals with direct gaps over 1.2 eV, it missed the refractive index measured below the gap by 3% on average."}}, "run_times": {"this_property": ["Our DFT code, HSE06 single point with band energies (16 atoms, 30 k-points, bands at 6 k-points): 3.4 min on 16 vCPUs (AMD EPYC).", "Our DFT code, r²SCAN single point with independent-particle optics, 2 runs (16 atoms, 60 k-points): 28 s (1 k-point for the optics, 47 empty bands) and 8.6 min (84 empty bands) on 4 vCPUs (AMD EPYC).", "Together these used 90 vCPU-minutes."]}}